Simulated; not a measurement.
{"formula": "K2NaAlF6", "space_group": "Fm-3m", "property": "electric field gradients and quadrupole couplings", "method": {"name": "r²SCAN", "program": "dft", "known_error": "In our tests on 74 crystals, 83 quadrupole couplings of various elements lay typically 10% from the measured ones, and within 25% four times in five, though small ones can be far off."}, "notes": ["The gradients are for atoms at rest. Vzz is the tensor's principal value of largest size.", "The remaining notes are on the crystal's structure and ground state.", "The gap of a halide in r²SCAN is typically 25 to 35% too narrow, by our tests."], "structure": {"cell": {"a": 8.084}, "sites": [["K", "8c", 0.25, 0.25, 0.25], ["Na", "4a", 0, 0, 0], ["Al", "4b", 0.5, 0.5, 0.5], ["F", "24e", 0.2758, 0, 0]], "relaxed_in": "r²SCAN", "starting_structure": "a measured one from the Crystallography Open Database"}, "values": {"sites": {"K": {"Vzz_1e21_V_per_m2": 0.0}, "Na": {"Vzz_1e21_V_per_m2": 0.0}, "Al": {"Vzz_1e21_V_per_m2": 0.0}, "F": {"Vzz_1e21_V_per_m2": 5.84, "asymmetry": 0.0, "Vzz_axis": "along ⟨100⟩ (towards a neighbouring Al)"}}}, "ground_state": {"method": "r²SCAN", "program": "dft", "energy_above_hull_meV_per_atom": 0, "magnetic_order": "none"}, "notes_on_the_results": {"notes": ["Among the atoms of F, Vzz lies along 3 different directions.", "By Löwdin's projections, F's p orbital along the axis of Vzz holds 1.87 electrons, and the two across it 1.95 each on average. These counts move charge from anions to cations, so they compare only between sites with like neighbours, and to about 0.03 electron. In our tests an imbalance of under 0.2 electron followed the gradient poorly."]}, "run_times": {"this_property": ["r²SCAN single point with electric field gradients (10 atoms, 7×7×7 k-mesh): 4 s on 4 vCPUs (AMD EPYC).", "r²SCAN single point (10 atoms, 7×7×7 k-mesh): 5 s on 4 vCPUs (AMD EPYC).", "Together these used 36 vCPU-seconds."]}}